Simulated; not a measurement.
{"material": "amorphous MgAl₂O₄", "defect": "interstitial C", "method": "These results are calculated by density functional theory, in the hybrid HSE06 unless a key names another functional. The film is modelled by 6 periodic cells, with no surface, which were chosen from 8 for a low energy and a wide gap. First the learned potential PET-MAD-S 1.6 quenched them from the melt at about 60 K/ps, with springs to keep hot anions from pairing. r²SCAN then aged each by keeping whichever of over 100 local disturbances lowered it, and r²SCAN+rVV10 relaxed it to zero stress. Plain r²SCAN then relaxed its atoms once more. Each site is a random hollow of a cell. The film only relaxes about the defect, and isn't melted or annealed with it, so an impurity that was there during growth may be bonded otherwise. The search can move the defect by a bond or more, and to another place at each charge. Our plane-wave PAW DFT code relaxed each charge at fixed volume and spin, first in r²SCAN (500 eV) from distorted starts and from the neighbouring charges' structures, and then in HSE06 (450 eV) from the best of those, at the k-point (¼, ¼, ¼), with Γ too for the band edges. Spin–orbit coupling and zero-point motion are left out. Charged cells have Kumagai and Oba's correction, and vertical levels that of Gake et al., both in our own code, with the film's dielectric constants from perturbation theory in r²SCAN, at Γ in one to three of its cells.", "known_error": "In our tests, mostly on vacancies, H and main-group guests in oxides and nitrides, a site's thermodynamic level in HSE06 moved by 0.05 eV in VASP at the same structures (root mean square), by 0.2 in a cell four times as large, and by 0.2 with 60% more starts, which moved a mean of six sites by 0.1. Most hardly moved, and a few by 1 eV or more. Those starts moved HSE06's vertical levels by 0.4 eV, and formation energies in both HSE06 and r²SCAN by 0.2, apart from two sites in Si₃N₄. Where we compared them, HSE06's gaps of such cells lay from about 1.5 eV under measured ones (SiO₂ and AlN) to about 1 over (Nb₂O₅), so whether a level near an edge is in a real film's gap isn't settled.", "check_against_measurements": "In HSE06, eleven vertical levels in amorphous oxides were 0.9 eV from measured absorption, photoemission and detrapping energies (root mean square), which misses our bar of 0.6, though an absorption also has the attraction that these leave out. The error in a change was 1.2 eV, against 2.1 for predicting none. HSE06's thermodynamic levels in two silicate glasses failed against redox potentials in melts: under 80% of pairs were in order, and changes were worse than predicting none. A melt compensates each charge and these cells don't, and the errors follow the defect's charge, by about 1 eV for each unit.", "definitions": "A level is the Fermi level at which two relaxed charges are equal in energy, whatever barrier lies between them. A vertical level keeps the atoms of its first charge, and has no attraction between electron and hole. Each method's edges are its own highest filled and lowest empty levels of the same cell with nothing added. They can be tail states, and they and the film's own traps can lie on the miscoordinated atoms that a fast quench leaves. U is the level at which a charge gains an electron less that at which it loses one. It is given only at sites where every carrier is on or beside the defect, and the spin on the C changes in both steps with no bond between anions made or broken, so its mean needn't be the difference of the mean levels. A carrier counts as spread if under about half of it lies in a sphere of 15 atoms' volume. So small a cell can't hold a shallow, hydrogen-like state. A state with no unpaired electron is spin-restricted. Each method has its own state of each charge, which is the lowest that it found, except that one with a spread carrier has to be 0.7 eV lower to count, and one with a carrier trapped elsewhere 0.5 eV. Charges that weren't tried can be lower, as the film itself can trap further carriers. A bond is any contact within 0.45 Å of the covalent radii's sum that no third atom bridges at over 80°. Formation energies have the Fermi level at the method's own valence edge, and exchange atoms with graphite. They leave out what the glass itself gained, where undoing the defect shows a gain. If the C held all the change, its formal valence would be the charge. An atom's spin or share is that in its Voronoi cell.", "charges_tried": ["+3", "+2", "+1", "0", "−1", "−2", "−3"], "charges_left_out_as_too_large_for_the_cell": ["+4", "−4"], "site": "6 of 6", "place_angstrom": [4.38, 6.96, 7.28], "the_host_cells_atoms_by_number_of_bonds_in_r2scan": {"Al": {"4": 23, "5": 6, "6": 1}, "Mg": {"4": 3, "5": 10, "6": 2}, "O": {"2": 1, "3": 36, "4": 23}}, "structure_before_relaxing_made_from_the_r2scan_host": {"lattice_angstrom": [[10.777, 0.455, 0.009], [0.46, 10.719, 0.26], [0.009, 0.255, 10.437]], "positions_angstrom": {"Al1": [5.58, 5.84, 9.17], "Al2": [3.42, 5.68, 2.55], "Al3": [3.19, 7.6, 10.4], "Al4": [10.91, 7.43, 4.45], "Al5": [8.45, 6.9, 9.33], "Al6": [9.54, 1.16, 0.2], "Al7": [2.92, 4.73, 9.94], "Al8": [7.82, 10.44, 2.09], "Al9": [3.44, 0.63, 5.79], "Al10": [1.06, 5.34, 6.93], "Al11": [5.1, 0.59, 8.4], "Al12": [5.46, 10.96, 3.28], "Al13": [1.21, 2.28, 7.05], "Al14": [6.69, 5.85, 2.71], "Al15": [5.14, 2.85, 4.36], "Al16": [1.05, 9.65, 5.52], "Al17": [4.01, 3.77, 7.15], "Al18": [10.53, 1.83, 4.26], "Al19": [8.96, 7.82, 1.98], "Al20": [1.14, 8.8, 1.33], "Al21": [8.56, 9.92, 9.48], "Al22": [2.88, 5.2, 4.97], "Al23": [10.39, 8.37, 7.39], "Al24": [2.62, 1.91, 9.52], "Al25": [9.21, 4.4, 7.42], "Al26": [1.63, 0.43, 1.91], "Al27": [6.62, 8.29, 3.85], "Al28": [11.25, 3.87, 10.9], "Al29": [7.09, 1.99, 6.51], "Al30": [5.28, 3.91, 1.31], "Mg31": [6.42, 8.4, 0.44], "Mg32": [6.76, 9.64, 7.0], "Mg33": [8.61, 10.13, 4.85], "Mg34": [3.24, 8.6, 4.04], "Mg35": [9.54, 4.7, 3.35], "Mg36": [6.44, 4.97, 5.8], "Mg37": [7.59, 2.41, 3.0], "Mg38": [1.14, 10.15, 9.04], "Mg39": [9.51, 1.0, 7.07], "Mg40": [8.37, 6.99, 5.31], "Mg41": [8.75, 4.52, 0.59], "Mg42": [4.3, 10.02, 1.06], "Mg43": [0.45, 5.89, 0.9], "Mg44": [6.89, 3.56, 8.7], "Mg45": [2.75, 2.63, 2.42], "O46": [10.46, 10.87, 4.7], "O47": [2.54, 9.39, 2.22], "O48": [1.3, 1.29, 8.51], "O49": [1.77, 8.66, 10.11], "O50": [1.33, 8.23, 4.53], "O51": [3.48, 6.61, 4.06], "O52": [3.31, 3.4, 8.81], "O53": [2.79, 4.26, 3.44], "O54": [5.02, 10.57, 7.17], "O55": [6.17, 4.46, 10.26], "O56": [7.74, 4.51, 2.29], "O57": [11.22, 9.96, 7.28], "O58": [10.61, 4.61, 1.73], "O59": [6.79, 0.56, 3.42], "O60": [9.0, 8.45, 8.53], "O61": [0.23, 3.79, 7.29], "O62": [2.77, 5.04, 6.8], "O63": [7.05, 7.43, 2.1], "O64": [9.5, 6.68, 3.57], "O65": [8.37, 9.09, 3.19], "O66": [1.2, 4.74, 10.0], "O67": [4.53, 8.32, 0.25], "O68": [2.71, 10.2, 5.5], "O69": [9.26, 2.89, 3.88], "O70": [8.2, 11.1, 6.63], "O71": [6.72, 2.97, 5.14], "O72": [2.91, 2.23, 6.52], "O73": [7.25, 8.64, 5.49], "O74": [3.59, 3.76, 0.94], "O75": [3.87, 0.73, 9.61], "O76": [3.85, 6.18, 9.47], "O77": [6.9, 10.19, 9.01], "O78": [8.41, 9.19, 0.7], "O79": [9.37, 0.44, 9.09], "O80": [1.0, 5.57, 5.15], "O81": [8.39, 5.31, 6.21], "O82": [0.62, 10.52, 1.11], "O83": [8.37, 2.8, 7.48], "O84": [9.88, 8.12, 5.76], "O85": [5.13, 9.24, 3.8], "O86": [0.14, 1.45, 6.0], "O87": [4.4, 1.28, 4.47], "O88": [6.14, 10.24, 1.61], "O89": [1.12, 1.51, 3.17], "O90": [9.79, 3.11, 10.33], "O91": [4.51, 4.16, 5.38], "O92": [5.55, 2.85, 2.65], "O93": [8.17, 1.18, 1.26], "O94": [6.62, 6.41, 4.37], "O95": [2.45, 6.37, 1.26], "O96": [9.14, 6.56, 0.51], "O97": [6.7, 7.16, 9.39], "O98": [1.72, 1.91, 0.62], "O99": [0.48, 6.57, 7.94], "O100": [3.46, 0.77, 2.1], "O101": [5.12, 5.5, 2.06], "O102": [5.79, 2.13, 7.78], "O103": [8.58, 5.16, 8.91], "O104": [5.59, 4.83, 7.69], "O105": [10.78, 8.09, 1.86], "C106": [4.38, 6.96, 7.28]}}, "gap_in_hse06_ev": 5.0, "gap_in_r2scan_ev": 3.91, "levels": [{"charges": "+3/+2", "above_valence_edge_in_hse06_ev": 0.97, "below_conduction_edge_in_hse06_ev": 4.03, "above_valence_edge_in_r2scan_ev": 0.03}, {"charges": "+2/+1", "above_valence_edge_in_hse06_ev": 3.27, "below_conduction_edge_in_hse06_ev": 1.74, "above_valence_edge_in_r2scan_ev": 2.33}, {"charges": "+1/0", "above_valence_edge_in_hse06_ev": 3.87, "below_conduction_edge_in_hse06_ev": 1.13, "above_valence_edge_in_r2scan_ev": 3.06}, {"charges": "0/−1", "above_valence_edge_in_hse06_ev": 3.19, "below_conduction_edge_in_hse06_ev": 1.81, "above_valence_edge_in_r2scan_ev": 2.22, "notes_on_hse06": ["Here neither charge is the lowest anywhere in the gap."]}, {"charges": "−1/−2", "above_valence_edge_in_hse06_ev": 3.37, "below_conduction_edge_in_hse06_ev": 1.63, "above_valence_edge_in_r2scan_ev": 2.4}, {"charges": "−2/−3", "above_valence_edge_in_hse06_ev": 4.26, "below_conduction_edge_in_hse06_ev": 0.75, "above_valence_edge_in_r2scan_ev": 3.51}, {"charges": "+1/−1", "above_valence_edge_in_hse06_ev": 3.53, "below_conduction_edge_in_hse06_ev": 1.47, "above_valence_edge_in_r2scan_ev": 2.64}, {"charges": "+1/−2", "above_valence_edge_in_hse06_ev": 3.48, "below_conduction_edge_in_hse06_ev": 1.52, "above_valence_edge_in_r2scan_ev": 2.56}], "vertical_levels": [{"from_charge": "+3", "to_charge": "+2", "above_valence_edge_in_hse06_ev": 3.69, "below_conduction_edge_in_hse06_ev": 1.32}, {"from_charge": "+1", "to_charge": "+2", "above_valence_edge_in_hse06_ev": 0.47, "below_conduction_edge_in_hse06_ev": 4.53}, {"from_charge": "+1", "to_charge": "0", "above_valence_edge_in_hse06_ev": 5.37, "below_conduction_edge_in_hse06_ev": -0.37, "notes_on_hse06": ["Here it lies within the conduction band."]}, {"from_charge": "0", "to_charge": "+1", "above_valence_edge_in_hse06_ev": 0.09, "below_conduction_edge_in_hse06_ev": 4.91}, {"from_charge": "0", "to_charge": "−1", "above_valence_edge_in_hse06_ev": 4.83, "below_conduction_edge_in_hse06_ev": 0.18}, {"from_charge": "−1", "to_charge": "0", "above_valence_edge_in_hse06_ev": 1.51, "below_conduction_edge_in_hse06_ev": 3.49}, {"from_charge": "−1", "to_charge": "−2", "above_valence_edge_in_hse06_ev": 6.18, "below_conduction_edge_in_hse06_ev": -1.18, "notes_on_hse06": ["Here it lies within the conduction band."]}, {"from_charge": "−2", "to_charge": "−1", "above_valence_edge_in_hse06_ev": 0.73, "below_conduction_edge_in_hse06_ev": 4.27}, {"from_charge": "−2", "to_charge": "−3", "above_valence_edge_in_hse06_ev": 5.93, "below_conduction_edge_in_hse06_ev": -0.92, "notes_on_hse06": ["Here it lies within the conduction band."]}, {"from_charge": "−3", "to_charge": "−2", "above_valence_edge_in_hse06_ev": 2.21, "below_conduction_edge_in_hse06_ev": 2.79}], "u_by_charge_in_hse06_ev": {"+2": 2.29, "+1": 0.6, "0": -0.67, "−1": 0.18, "−2": 0.88}, "gained_by_the_glass_itself_in_r2scan_ev": 0.66, "states_in_hse06": [{"charge": "+3", "unpaired_electrons": 1, "carriers": "on or beside the defect", "lowest_of_the_charges_tried_at_fermi_levels": "below 0.97 eV", "formation_energy_in_r2scan_ev": -0.54, "correction_included_in_hse06_ev": 1.9, "bonds_of_the_added_C": "O at 1.20, O at 1.28 Å", "atoms_with_most_spin": [{"atom": "C106", "spin": 0.62}, {"atom": "O73", "spin": 0.15, "from_the_added_atom_angstrom": 1.2, "bonds": "C at 1.20, Mg at 2.16 Å"}, {"atom": "O85", "spin": 0.12, "from_the_added_atom_angstrom": 1.3, "bonds": "C at 1.28, Al at 1.90, Mg at 2.30 Å"}], "other_minima": [{"uncorrected_energy_over_this_in_hse06_ev": 0.12, "unpaired_electrons": 1}], "unpaired_electrons_tried_in_either_method": [1], "starts": {"HSE06": 2, "r²SCAN": 29}, "largest_force_ev_per_angstrom": 0.035, "relaxed_positions_of_atoms_that_moved_over_0.15_angstrom": {"Al2": [3.48, 5.55, 2.43], "Al4": [11.16, 7.32, 3.88], "Al10": [0.79, 5.25, 6.53], "Al12": [5.54, 11.57, 3.18], "Al15": [4.76, 3.13, 4.28], "Al17": [3.86, 3.87, 7.19], "Al21": [8.6, 9.97, 9.64], "Al23": [9.9, 8.49, 7.21], "Al25": [9.09, 4.44, 7.34], "Al27": [6.58, 8.33, 3.33], "Al29": [6.9, 2.11, 6.38], "Mg31": [6.43, 8.27, 0.25], "Mg32": [6.94, 9.59, 7.06], "Mg33": [8.64, 10.31, 4.84], "Mg34": [2.95, 8.56, 4.14], "Mg35": [9.74, 4.64, 3.26], "Mg36": [6.31, 5.12, 5.86], "Mg37": [7.52, 2.62, 3.29], "Mg39": [9.32, 1.11, 7.13], "Mg41": [8.36, 4.37, 0.45], "Mg44": [6.74, 3.48, 8.65], "Mg45": [2.18, 2.97, 2.38], "O46": [10.48, 10.84, 4.54], "O50": [1.08, 8.15, 4.79], "O51": [3.29, 6.6, 3.88], "O53": [3.21, 4.06, 3.55], "O57": [11.0, 9.89, 7.23], "O58": [11.23, 4.56, 1.94], "O59": [6.89, 0.67, 3.37], "O60": [9.13, 8.47, 8.82], "O61": [0.1, 3.7, 7.08], "O62": [2.52, 5.1, 6.75], "O63": [7.08, 7.3, 1.9], "O65": [8.27, 9.0, 3.32], "O66": [1.1, 4.83, 9.88], "O70": [8.07, 11.25, 6.52], "O71": [6.48, 3.12, 5.01], "O73": [5.7, 7.9, 6.57], "O74": [3.48, 4.0, 1.01], "O78": [8.43, 9.14, 0.84], "O80": [1.01, 5.38, 4.72], "O81": [8.21, 5.31, 6.16], "O83": [8.23, 2.86, 7.42], "O84": [8.52, 8.7, 6.12], "O85": [5.2, 8.8, 4.55], "O86": [0.14, 1.22, 6.02], "O88": [6.04, 9.82, 2.23], "O90": [9.71, 3.17, 10.56], "O91": [4.46, 4.39, 5.53], "O92": [5.48, 2.67, 2.56], "O93": [7.97, 1.02, 0.97], "O94": [6.7, 6.67, 4.28], "O96": [9.27, 6.45, 0.6], "O99": [-0.34, 6.44, 6.98], "O101": [5.23, 5.35, 2.2], "O105": [10.92, 8.04, 2.12], "C106": [4.98, 8.17, 5.64]}}, {"charge": "+2", "unpaired_electrons": 0, "carriers": "on or beside the defect", "lowest_of_the_charges_tried_at_fermi_levels": "above 0.97 eV and below 3.27 eV", "formation_energy_in_r2scan_ev": -0.51, "correction_included_in_hse06_ev": 0.77, "bonds_of_the_added_C": "O at 1.12, Mg at 2.31 Å", "unpaired_electrons_tried_in_either_method": [0, 2], "starts": {"HSE06": 1, "r²SCAN": 39}, "largest_force_ev_per_angstrom": 0.036, "relaxed_positions_of_atoms_that_moved_over_0.15_angstrom": {"Al2": [3.51, 5.58, 2.43], "Al4": [11.21, 7.3, 3.89], "Al10": [0.84, 5.27, 6.51], "Al12": [5.42, 11.01, 3.45], "Al15": [4.84, 3.05, 4.21], "Al17": [3.88, 3.85, 7.17], "Al21": [8.64, 9.95, 9.63], "Al23": [9.9, 8.48, 7.2], "Al25": [9.12, 4.48, 7.32], "Al27": [6.5, 8.38, 3.3], "Al29": [6.96, 2.12, 6.36], "Mg31": [6.4, 8.33, 0.3], "Mg32": [6.95, 9.65, 7.01], "Mg33": [8.65, 10.28, 4.81], "Mg35": [9.71, 4.61, 3.25], "Mg37": [7.49, 2.5, 3.15], "Mg39": [9.35, 1.11, 7.13], "Mg41": [8.4, 4.38, 0.45], "Mg45": [2.22, 2.95, 2.38], "O46": [10.5, 10.8, 4.56], "O50": [1.17, 8.11, 4.79], "O51": [3.37, 6.6, 3.9], "O53": [3.24, 4.08, 3.52], "O57": [11.0, 9.89, 7.23], "O58": [11.23, 4.54, 1.95], "O60": [9.14, 8.45, 8.8], "O61": [0.13, 3.74, 7.09], "O62": [2.57, 5.09, 6.73], "O63": [7.12, 7.32, 1.9], "O65": [8.27, 8.98, 3.31], "O66": [1.12, 4.82, 9.9], "O70": [8.11, 11.25, 6.51], "O71": [6.55, 3.09, 4.99], "O73": [4.23, 7.65, 6.72], "O74": [3.5, 3.97, 1.0], "O78": [8.59, 9.19, 0.85], "O80": [1.07, 5.37, 4.71], "O81": [8.23, 5.33, 6.12], "O83": [8.27, 2.89, 7.39], "O84": [8.5, 8.68, 6.13], "O85": [5.2, 9.27, 4.11], "O86": [0.11, 1.28, 6.01], "O88": [6.18, 9.8, 1.84], "O90": [9.74, 3.18, 10.52], "O91": [4.49, 4.3, 5.5], "O94": [6.63, 6.69, 4.28], "O96": [9.29, 6.45, 0.59], "O99": [-0.28, 6.45, 6.98], "O105": [10.94, 8.01, 2.13], "C106": [5.25, 8.09, 6.77]}}, {"charge": "+1", "unpaired_electrons": 1, "carriers": "on or beside the defect", "lowest_of_the_charges_tried_at_fermi_levels": "above 3.27 eV and below 3.48 eV", "formation_energy_in_r2scan_ev": 1.82, "correction_included_in_hse06_ev": 0.25, "bonds_of_the_added_C": "O at 1.18, Al at 2.08, Mg at 2.45 Å", "atoms_with_most_spin": [{"atom": "C106", "spin": 0.48}, {"atom": "O73", "spin": 0.27, "from_the_added_atom_angstrom": 1.2, "bonds": "C at 1.18, Mg at 2.26 Å"}, {"atom": "Al1", "spin": 0.1, "from_the_added_atom_angstrom": 2.1, "bonds": "O at 1.76, O at 1.77, O at 1.79, C at 2.08 Å"}], "unpaired_electrons_tried_in_either_method": [1], "starts": {"HSE06": 1, "r²SCAN": 34}, "largest_force_ev_per_angstrom": 0.018, "relaxed_positions_of_atoms_that_moved_over_0.15_angstrom": {"Al1": [5.34, 6.53, 8.59], "Al2": [3.55, 5.48, 2.35], "Al4": [11.2, 7.27, 3.91], "Al5": [8.47, 6.85, 9.53], "Al6": [9.67, 1.17, 0.36], "Al7": [2.87, 4.9, 9.84], "Al10": [0.81, 5.25, 6.46], "Al11": [5.19, 0.73, 8.31], "Al14": [6.84, 5.77, 2.71], "Al15": [4.82, 2.99, 4.16], "Al17": [3.87, 3.82, 7.12], "Al20": [1.18, 8.8, 1.49], "Al21": [8.63, 9.95, 9.64], "Al23": [9.85, 8.46, 7.22], "Al26": [1.73, 0.25, 2.24], "Al27": [6.58, 8.26, 3.49], "Al28": [11.27, 4.01, 10.77], "Al29": [6.95, 2.17, 6.33], "Al30": [5.29, 3.72, 1.23], "Mg33": [8.64, 10.28, 4.86], "Mg34": [3.31, 8.46, 4.3], "Mg35": [9.74, 4.59, 3.21], "Mg36": [6.29, 5.05, 5.72], "Mg37": [7.52, 2.46, 3.14], "Mg39": [9.29, 1.14, 7.21], "Mg40": [8.52, 6.88, 5.31], "Mg41": [8.28, 4.07, 0.42], "Mg42": [4.47, 10.25, 0.91], "Mg44": [6.64, 3.72, 8.58], "Mg45": [2.2, 2.86, 2.3], "O46": [10.52, 10.76, 4.59], "O47": [2.45, 9.22, 2.6], "O49": [1.66, 8.69, 10.23], "O50": [1.16, 8.0, 4.9], "O51": [3.38, 6.49, 3.84], "O52": [3.23, 3.52, 8.78], "O53": [3.23, 3.98, 3.45], "O55": [6.45, 3.85, 10.42], "O56": [7.92, 4.48, 2.32], "O57": [10.98, 9.84, 7.26], "O58": [11.23, 4.57, 1.9], "O60": [9.11, 8.42, 8.83], "O61": [0.1, 3.74, 7.12], "O62": [2.54, 5.07, 6.66], "O65": [8.27, 8.98, 3.34], "O66": [1.12, 4.94, 9.85], "O67": [4.48, 8.48, 0.17], "O70": [8.08, 11.28, 6.54], "O71": [6.55, 3.11, 4.92], "O73": [4.22, 7.79, 6.26], "O74": [3.57, 4.05, 0.91], "O75": [3.99, 0.94, 9.54], "O76": [3.72, 6.41, 9.33], "O77": [7.0, 10.32, 9.04], "O78": [8.54, 9.2, 0.87], "O80": [1.03, 5.28, 4.66], "O81": [8.14, 5.29, 6.24], "O82": [0.74, 10.54, 1.31], "O83": [8.22, 2.89, 7.45], "O84": [8.44, 8.68, 6.15], "O85": [5.26, 9.25, 4.02], "O86": [0.03, 1.28, 6.07], "O88": [6.2, 10.08, 1.73], "O92": [5.51, 2.63, 2.55], "O93": [8.29, 1.12, 1.38], "O94": [6.69, 6.6, 4.32], "O96": [9.28, 6.54, 0.66], "O98": [1.75, 2.1, 0.49], "O99": [-0.39, 6.42, 6.82], "O101": [5.3, 5.31, 2.1], "O102": [5.63, 2.31, 7.57], "O104": [5.43, 5.01, 7.69], "O105": [10.92, 8.0, 2.19], "C106": [5.15, 7.85, 6.99]}}, {"charge": "0", "unpaired_electrons": 0, "carriers": "on or beside the defect", "formation_energy_in_r2scan_ev": 4.89, "bonds_of_the_added_C": "O at 1.30, Al at 2.03, Al at 2.05 Å", "other_minima": [{"uncorrected_energy_over_this_in_hse06_ev": 0.18, "unpaired_electrons": 0}, {"uncorrected_energy_over_this_in_hse06_ev": 0.25, "unpaired_electrons": 2}], "unpaired_electrons_tried_in_either_method": [0, 2], "starts": {"HSE06": 3, "r²SCAN": 48}, "largest_force_ev_per_angstrom": 0.018, "relaxed_positions_of_atoms_that_moved_over_0.15_angstrom": {"Al1": [5.32, 6.54, 8.43], "Al2": [3.55, 5.49, 2.32], "Al4": [10.8, 7.55, 4.22], "Al8": [7.85, 10.28, 2.19], "Al10": [0.97, 5.36, 6.71], "Al11": [5.14, 0.75, 8.42], "Al12": [5.47, 10.69, 3.42], "Al14": [6.84, 5.83, 2.67], "Al16": [1.03, 9.72, 5.66], "Al23": [10.21, 8.41, 7.28], "Al27": [5.13, 7.39, 4.61], "Al30": [5.47, 3.83, 1.27], "Mg31": [6.37, 8.25, 0.55], "Mg32": [6.89, 9.71, 7.27], "Mg33": [8.79, 10.17, 4.76], "Mg34": [2.97, 8.81, 4.06], "Mg36": [6.48, 4.79, 5.73], "Mg40": [8.24, 6.98, 5.11], "Mg41": [8.49, 4.34, 0.48], "Mg42": [4.43, 10.13, 0.97], "Mg44": [6.81, 3.76, 8.63], "Mg45": [2.95, 2.59, 2.36], "O50": [1.26, 8.23, 4.75], "O51": [3.64, 6.61, 3.99], "O55": [6.63, 3.91, 10.47], "O58": [10.86, 4.62, 1.9], "O59": [6.78, 0.41, 3.51], "O62": [2.7, 5.02, 6.64], "O63": [7.27, 7.25, 1.89], "O65": [8.72, 9.09, 3.18], "O67": [4.49, 8.43, 0.11], "O73": [6.68, 7.98, 6.44], "O74": [3.72, 3.93, 0.89], "O75": [3.93, 0.91, 9.63], "O76": [3.73, 6.37, 9.26], "O77": [6.96, 10.44, 9.11], "O80": [0.97, 5.65, 4.94], "O84": [9.56, 8.31, 5.65], "O85": [4.95, 9.05, 4.12], "O88": [6.14, 9.98, 1.79], "O90": [9.83, 3.12, 10.48], "O93": [8.16, 1.08, 1.38], "O94": [6.48, 6.27, 4.35], "O96": [9.31, 6.52, 0.43], "O99": [0.26, 6.55, 7.69], "O101": [5.27, 5.47, 2.0], "O102": [5.76, 2.25, 7.66], "O105": [10.92, 7.97, 2.15], "C106": [5.51, 7.45, 6.61]}}, {"charge": "−1", "unpaired_electrons": 1, "carriers": "on or beside the defect", "formation_energy_in_r2scan_ev": 7.11, "correction_included_in_hse06_ev": 0.09, "bonds_of_the_added_C": "O at 1.45, Al at 1.93, Al at 1.97 Å", "atoms_with_most_spin": [{"atom": "C106", "spin": 0.72}, {"atom": "O73", "spin": 0.13, "from_the_added_atom_angstrom": 1.5, "bonds": "C at 1.45, Mg at 1.89, Mg at 2.04 Å"}], "unpaired_electrons_tried_in_either_method": [1, 3], "starts": {"HSE06": 1, "r²SCAN": 38}, "largest_force_ev_per_angstrom": 0.035, "relaxed_positions_of_atoms_that_moved_over_0.15_angstrom": {"Al1": [5.37, 6.51, 8.34], "Al2": [3.59, 5.64, 2.38], "Al4": [10.79, 7.55, 4.24], "Al7": [2.99, 4.84, 9.87], "Al8": [7.86, 10.29, 2.17], "Al10": [0.98, 5.36, 6.7], "Al12": [5.49, 10.71, 3.41], "Al14": [6.83, 5.85, 2.63], "Al23": [10.23, 8.39, 7.28], "Al27": [5.21, 7.45, 4.7], "Al30": [5.49, 3.82, 1.24], "Mg31": [6.39, 8.26, 0.49], "Mg32": [6.73, 9.65, 7.19], "Mg33": [8.74, 10.14, 4.78], "Mg34": [3.01, 8.81, 4.04], "Mg40": [8.2, 6.99, 5.14], "Mg41": [8.53, 4.34, 0.48], "Mg44": [6.82, 3.69, 8.66], "Mg45": [3.03, 2.63, 2.3], "O50": [1.27, 8.24, 4.68], "O51": [3.68, 6.65, 3.99], "O53": [2.87, 4.32, 3.29], "O55": [6.7, 3.85, 10.5], "O58": [10.81, 4.61, 1.9], "O59": [6.79, 0.43, 3.49], "O62": [2.7, 5.05, 6.63], "O63": [7.27, 7.27, 1.86], "O65": [8.73, 9.11, 3.16], "O67": [4.5, 8.42, 0.12], "O73": [6.82, 8.01, 6.26], "O74": [3.78, 3.8, 0.78], "O75": [3.93, 0.89, 9.67], "O76": [3.76, 6.35, 9.23], "O80": [0.99, 5.65, 4.93], "O84": [9.63, 8.27, 5.63], "O85": [4.96, 9.08, 4.08], "O88": [6.15, 10.01, 1.77], "O90": [9.85, 3.1, 10.46], "O94": [6.48, 6.25, 4.29], "O95": [2.58, 6.37, 1.17], "O96": [9.32, 6.5, 0.42], "O99": [0.32, 6.55, 7.7], "O101": [5.27, 5.47, 1.93], "O105": [10.92, 7.97, 2.1], "C106": [5.54, 7.41, 6.6]}}, {"charge": "−2", "unpaired_electrons": 2, "carriers": "on or beside the defect", "lowest_of_the_charges_tried_at_fermi_levels": "above 3.48 eV and below 4.26 eV", "formation_energy_in_r2scan_ev": 9.51, "correction_included_in_hse06_ev": 0.43, "bonds_of_the_added_C": "Al at 1.93, Al at 1.95, Mg at 2.58 Å", "atoms_with_most_spin": [{"atom": "C106", "spin": 1.63}], "other_minima": [{"uncorrected_energy_over_this_in_hse06_ev": 0.8, "unpaired_electrons": 2}], "unpaired_electrons_tried_in_either_method": [0, 2], "starts": {"HSE06": 2, "r²SCAN": 27}, "largest_force_ev_per_angstrom": 0.03, "relaxed_positions_of_atoms_that_moved_over_0.15_angstrom": {"Al1": [5.3, 6.54, 8.38], "Al12": [5.45, 10.77, 3.37], "Al14": [6.73, 5.98, 2.81], "Al25": [9.24, 4.41, 7.1], "Al27": [5.73, 7.99, 5.03], "Al28": [11.27, 3.86, 11.13], "Al30": [5.6, 3.97, 1.29], "Mg31": [6.45, 8.24, 0.58], "Mg32": [6.69, 9.59, 7.14], "Mg34": [3.06, 8.6, 4.01], "Mg35": [9.45, 4.68, 3.61], "Mg36": [6.49, 4.85, 5.72], "Mg38": [1.07, 10.27, 9.11], "Mg39": [9.46, 0.91, 6.93], "Mg40": [8.34, 7.06, 5.13], "Mg41": [8.66, 4.43, 0.84], "Mg44": [6.99, 3.9, 8.69], "Mg45": [3.26, 2.64, 2.21], "O46": [10.35, 10.88, 5.06], "O53": [2.9, 4.24, 3.3], "O55": [6.85, 4.09, 10.56], "O56": [7.67, 4.52, 2.61], "O58": [10.57, 4.6, 1.93], "O63": [7.35, 7.32, 2.03], "O65": [8.86, 9.3, 3.13], "O66": [1.29, 4.66, 10.19], "O74": [3.93, 3.79, 0.74], "O76": [3.76, 6.31, 9.3], "O81": [8.57, 5.14, 5.66], "O84": [9.89, 7.91, 5.92], "O85": [4.93, 9.19, 4.07], "O88": [6.14, 10.04, 1.77], "O89": [1.06, 1.3, 3.26], "O94": [6.46, 6.42, 4.5], "O96": [9.2, 6.32, 0.35], "O98": [1.84, 1.96, 0.75], "O99": [0.7, 6.61, 7.98], "O102": [5.68, 2.29, 7.72], "O103": [8.5, 5.34, 8.39], "O105": [10.82, 8.05, 1.63], "C106": [5.04, 7.64, 6.81]}}, {"charge": "−3", "unpaired_electrons": 1, "carriers": "on or beside the defect", "lowest_of_the_charges_tried_at_fermi_levels": "above 4.26 eV", "formation_energy_in_r2scan_ev": 13.02, "correction_included_in_hse06_ev": 1.11, "bonds_of_the_added_C": "Al at 1.91, Al at 1.93, Mg at 2.17, Mg at 2.26 Å", "atoms_with_most_spin": [{"atom": "C106", "spin": 0.81}], "other_minima": [{"uncorrected_energy_over_this_in_hse06_ev": 0.11, "unpaired_electrons": 1}], "unpaired_electrons_tried_in_either_method": [1], "starts": {"HSE06": 2, "r²SCAN": 22}, "largest_force_ev_per_angstrom": 0.008, "relaxed_positions_of_atoms_that_moved_over_0.15_angstrom": {"Al1": [5.26, 6.66, 8.4], "Al2": [3.56, 5.64, 2.49], "Al4": [10.9, 7.29, 4.63], "Al5": [8.34, 6.81, 9.2], "Al7": [3.04, 4.83, 9.87], "Al11": [5.15, 0.79, 8.3], "Al12": [5.45, 10.75, 3.32], "Al14": [6.8, 5.96, 2.87], "Al16": [1.04, 9.53, 5.69], "Al17": [4.07, 3.63, 7.15], "Al19": [9.09, 7.98, 2.16], "Al22": [2.77, 4.92, 4.82], "Al23": [10.45, 8.27, 7.57], "Al25": [9.27, 4.4, 6.99], "Al27": [5.9, 8.14, 5.04], "Al28": [11.32, 3.89, 11.16], "Al30": [5.68, 4.02, 1.24], "Mg31": [6.48, 8.18, 0.63], "Mg32": [6.61, 9.48, 7.16], "Mg34": [3.1, 8.5, 4.08], "Mg35": [9.5, 4.62, 3.6], "Mg36": [5.11, 5.78, 5.82], "Mg39": [9.46, 0.91, 6.95], "Mg41": [8.67, 4.37, 0.79], "Mg42": [4.52, 10.13, 0.84], "Mg43": [0.33, 5.81, 0.84], "Mg44": [6.93, 4.05, 8.54], "Mg45": [3.36, 2.61, 2.11], "O46": [10.43, 10.84, 5.06], "O47": [2.38, 9.33, 2.38], "O49": [1.87, 8.82, 10.13], "O50": [1.29, 8.12, 4.69], "O51": [3.56, 6.42, 4.13], "O52": [3.18, 3.45, 8.74], "O53": [2.84, 4.17, 3.19], "O54": [5.03, 10.73, 7.13], "O55": [6.88, 4.11, 10.44], "O56": [7.67, 4.48, 2.54], "O57": [11.21, 9.88, 7.41], "O58": [10.59, 4.62, 1.93], "O62": [2.85, 4.97, 6.67], "O63": [7.44, 7.3, 2.06], "O64": [9.61, 6.83, 3.54], "O65": [8.95, 9.45, 3.09], "O66": [1.36, 4.7, 10.24], "O68": [2.65, 10.16, 5.63], "O69": [9.32, 2.67, 3.7], "O71": [6.76, 2.77, 4.95], "O73": [7.46, 8.73, 5.5], "O74": [4.0, 3.87, 0.69], "O75": [3.96, 0.92, 9.56], "O76": [3.71, 6.38, 9.32], "O77": [6.9, 10.4, 8.99], "O80": [1.04, 5.41, 5.12], "O81": [9.03, 5.08, 5.46], "O83": [8.33, 2.92, 7.37], "O84": [9.93, 7.81, 6.0], "O85": [4.95, 9.18, 4.04], "O86": [0.07, 1.58, 6.07], "O88": [6.17, 10.01, 1.75], "O89": [1.16, 1.3, 3.31], "O90": [9.92, 3.14, 10.45], "O91": [4.44, 3.99, 5.29], "O92": [5.43, 2.85, 2.57], "O94": [6.49, 6.46, 4.52], "O95": [2.58, 6.46, 1.31], "O96": [9.25, 6.14, 0.14], "O98": [1.87, 1.96, 0.74], "O99": [0.78, 6.61, 8.01], "O100": [3.53, 0.62, 2.02], "O101": [5.28, 5.59, 2.06], "O102": [5.64, 2.38, 7.6], "O103": [8.39, 5.47, 8.09], "O104": [5.37, 4.95, 7.7], "O105": [10.75, 8.05, 1.51], "C106": [5.24, 7.72, 6.81]}}]}